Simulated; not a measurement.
{"formula": "ScZrMnSi2", "space_group": "C2/m", "property": "electric field gradients and quadrupole couplings", "method": {"name": "r²SCAN", "program": "dft", "known_error": "In our tests on 74 crystals, none a known magnet or with a U, 83 quadrupole couplings lay typically 10% from the measured ones, but small ones can be far off, and in four salts with nearly degenerate d orbitals Fe's Mössbauer splittings were mostly 1.6 to 3 times too large."}, "notes": ["The gradients are for atoms at rest. Vzz is the tensor's principal value of largest size. A coupling is the size of eQVzz/h, for the isotope's tabulated quadrupole moment Q (Stone, IAEA, INDC(NDS)-0833, 2021). A site's number counts its element's sites in the structure's order.", "The gradients are those of the magnetic state, whose order, uneven filling of the orbitals or slight distortion can give a site a gradient or an asymmetry that the structure's symmetry forbids. Where it makes a site's atoms differ, the largest is given. An NQR line leaves out the hyperfine field of that order, which would split it.", "The remaining notes are on the crystal's structure and ground state.", "r²SCAN can give a metal moments that are too large, or that the real one lacks, and can choose the wrong order."], "caution": "Some of these results are doubtful; see the notes after them.", "structure": {"cell": {"a": 10.169, "b": 3.93, "c": 9.555, "beta": 118.01}, "sites": [["Sc", "4i", 0.0093, 0, 0.1787], ["Zr", "4i", 0.1883, 0, 0.6063], ["Mn", "4i", 0.2793, 0, 0.1327], ["Si", "4i", 0.3666, 0, 0.9347], ["Si", "4i", 0.4816, 0, 0.6169]], "relaxed_in": "r²SCAN", "starting_structure": "a calculated one from the Open Quantum Materials Database"}, "values": {"sites": {"Sc": {"Vzz_1e21_V_per_m2": -0.72, "asymmetry": 0.26, "Vzz_axis": "towards a neighbouring Mn", "isotope": "45Sc", "quadrupole_coupling_size_MHz": 3.83, "highest_NQR_line_MHz": 0.816}, "Zr": {"Vzz_1e21_V_per_m2": -4.11, "asymmetry": 0.31, "isotope": "91Zr", "quadrupole_coupling_size_MHz": 17.5, "highest_NQR_line_MHz": 5.14}, "Mn": {"Vzz_1e21_V_per_m2": -2.16, "asymmetry": 0.27, "isotope": "55Mn", "quadrupole_coupling_size_MHz": 17.2, "highest_NQR_line_MHz": 5.1}, "Si1": {"Vzz_1e21_V_per_m2": 2.31, "asymmetry": 0.71}, "Si2": {"Vzz_1e21_V_per_m2": 2.25, "asymmetry": 0.18}}}, "ground_state": {"method": "r²SCAN", "program": "dft", "energy_above_hull_meV_per_atom": 20, "magnetic_order": "antiferromagnetic"}, "notes_on_the_results": {"notes": ["At Zr, Mn, Si1 and Si2, a coarser mesh of k-points may change the gradient by up to a quarter, or by 0.04 × 10²¹ V/m² where it is small."]}, "run_times": {"this_property": ["r²SCAN single point with electric field gradients, 2 runs (10 atoms, spin-polarised): 1.9 min (1,200 k-points) and 3.2 min (2,688 k-points) on 16 vCPUs (AMD EPYC)."]}}